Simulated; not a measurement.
{"formula": "NbZn2", "space_group": "P6_3/mmc", "property": "Bader charges", "method": {"name": "r²SCAN, with Bader's analysis of the density", "program": "our DFT code", "known_error": "In our tests on over 100 crystals, our DFT code's and VASP's mean charges of an element differed by 0.01 e in the median, and by about 0.3 e at most, in perchlorates, where our DFT code's match a calculation with all the electrons."}, "notes": ["A Bader charge is not an oxidation state: in a salt it's usually smaller, and in an alloy it also counts how the atoms share the space.", "Our own script averages the atoms' charges, and gives any maximum of the density on a bond between two like atoms of a non-metal or metalloid to those atoms.", "Electrons between the atoms, as in an electride, count as an atom's unless the density has a maximum there.", "The remaining notes are on the crystal's structure and ground state.", "A crystal with this formula and space group has been made, but this one began from another, predicted structure, and needn't have the same arrangement of atoms."], "values": {"mean_charges_e": {"Nb": 0.68, "Zn": -0.34}, "mean_basin_volumes_Å3": {"Nb": 16.7, "Zn": 13.8}}, "structure": {"cell": {"a": 5.034, "c": 8.06}, "sites": [["Nb", "4f", "1/3", "2/3", 0.0689], ["Zn", "2a", 0, 0, 0], ["Zn", "6h", 0.8275, 0.655, 0.25]], "relaxed_in": "r²SCAN", "starting_structure": "a calculated one from the Alexandria database"}, "ground_state": {"method": "r²SCAN", "program": "our DFT code", "energy_above_hull_meV_per_atom": 0, "magnetic_order": "none"}, "run_times": {"this_property": ["Our DFT code, r²SCAN single point with Bader charges (12 atoms, 600 k-points): 27 s on 4 vCPUs (AMD EPYC)."]}}